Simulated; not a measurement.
{"formula": "RhPt7", "space_group": "Fm-3m", "property": "Bader charges", "method": {"name": "r²SCAN, with Bader's analysis of the density", "program": "our DFT code", "known_error": "In our tests on over 100 crystals, our DFT code's and VASP's mean charges of an element differed by 0.01 e in the median, and by about 0.3 e at most, in perchlorates, where our DFT code's match a calculation with all the electrons."}, "notes": ["Sites are numbered by element in the order of the structure's list, and are given only where an element's atoms differ by 0.05 e or more.", "A Bader charge is not an oxidation state: in a salt it's usually smaller, and in an alloy it also counts how the atoms share the space.", "Our own script averages the atoms' charges, and gives any maximum of the density on a bond between two like atoms of a non-metal or metalloid to those atoms.", "Electrons between the atoms, as in an electride, count as an atom's unless the density has a maximum there.", "The values leave out spin–orbit coupling."], "caution": "The crystal's structure or ground state is in some doubt; see the notes after the results.", "structure": {"cell": {"a": 7.855}, "sites": [["Rh", "4a", 0, 0, 0], ["Pt", "4b", 0.5, 0.5, 0.5], ["Pt", "24d", 0, 0.25, 0.25]], "relaxed_in": "r²SCAN", "starting_structure": "a calculated one from the Open Quantum Materials Database"}, "values": {"mean_charges_e": {"Rh": 0.28, "Pt": -0.04}, "charges_of_unlike_sites_e": {"Pt1": 0.0, "Pt2": -0.05}, "mean_basin_volumes_Å3": {"Rh": 13.6, "Pt": 15.4}}, "ground_state": {"method": "r²SCAN", "program": "our DFT code", "energy_above_hull_meV_per_atom": 9, "magnetic_order": "ferromagnetic"}, "notes_on_the_results": {"notes": ["The remaining notes are on the crystal's structure and ground state.", "DFT often gives a metal weak moments that the real one lacks, so this one's may not be real.", "The ground state leaves out spin–orbit coupling, which is strong on Rh, and can change or remove the moments, and with them the order and any gap."]}, "run_times": {"this_property": ["Our DFT code, r²SCAN single point with Bader charges (8 atoms, 9×9×9 k-mesh, spin-polarised): 36 s on 4 vCPUs (AMD EPYC)."]}}